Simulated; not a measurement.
{"formula": "Bi2TeSI2", "space_group": "Pm", "property": "relaxed structure and formation energy", "method": {"name": "r²SCAN+rVV10", "program": "dft", "known_error": "On layered crystals in our tests, it missed measured formation enthalpies by 0.08 eV per atom and volumes by 1.9% on average. Its competing phases and elements may have used any of our builds. Put on one zero, their energies agreed within 0.13 meV per atom in nine of ten, but about one magnetic run in fifty ended in another state."}, "notes": ["The values with spin–orbit coupling rest on a further run, with no atom moved. All the others leave it out. In our tests on four compounds of Pb, formation energies lay 0.12 eV per atom below measured enthalpies on average without the coupling, and 0.03 below with it.", "The hull is built from a list of measured and predicted phases of these elements, in the same method. Most of those were relaxed by a learned potential and then loosely by DFT, which in a few left the potential's cell as it was.", "Without spin–orbit coupling, which lowers free atoms of Tl, Pb, Bi and Po, the cohesive energy is too high.", "A label such as Bi1 counts that element's sites, in the structure's order.", "Our list of phases has no other structure of this formula, so none was compared.", "Without spin–orbit coupling, the gap in r²SCAN+rVV10 of a compound of Pb, Bi or Po can be far wider than the real one, as it is in PbTe and Bi₂Te₃.", "With spin–orbit coupling a gap in r²SCAN+rVV10 is usually too narrow, so it needn't be nearer the real one than the gap without."], "values": {"formation_energy_eV_per_atom": -0.426, "energy_above_hull_meV_per_atom": 30, "cohesive_energy_eV_per_atom": 2.69, "band_gap_eV": 1.59, "gap_is_direct": false, "least_direct_gap_eV": 1.82, "density_g_per_cm3": 6.27, "volume_Å3_per_atom": 36.72, "magnetic_order": "none", "formation_energy_with_spin_orbit_eV_per_atom": -0.332, "band_gap_with_spin_orbit_eV": 0.67, "least_direct_gap_with_spin_orbit_eV": 0.83, "dimensions_of_bonding": 2, "is_polar": true, "nearest_neighbours_Å": {"Bi–S": 2.69, "Bi–Te": 3.01, "Bi–I": 3.24}, "neighbours": {"Bi1": "2 S at 2.75 Å, 1 Te at 3.01 Å and 3 I (2 at 3.24 and 1 at 3.32 Å) [BiS₂TeI₃ octahedron, angles 82 to 101°]", "Bi2": "1 S at 2.69 Å, 2 Te at 3.02 Å and 3 I (2 at 3.27 and 1 at 3.30 Å) [BiSTe₂I₃ octahedron, angles 81 to 95°]", "Te": "3 Bi (1 at 3.01 and 2 at 3.02 Å)", "S": "3 Bi (1 at 2.69 and 2 at 2.75 Å)", "I1": "3 Bi (2 at 3.27 and 1 at 3.32 Å)", "I2": "3 Bi (2 at 3.24 and 1 at 3.30 Å)"}, "shortest_distances_of_other_pairs_Å": {"Bi–Bi": 3.96}, "lowest_mixture_of_other_formulas": [{"formula": "BiSI", "space_group": "Pnma", "share_of_atoms": 0.5, "formation_energy_eV_per_atom": -0.501, "structure_is_from": "the Materials Project"}, {"formula": "BiTeI", "space_group": "P3m1", "share_of_atoms": 0.5, "formation_energy_eV_per_atom": -0.41, "structure_is_from": "the Materials Project"}], "energy_above_that_mixture_meV_per_atom": 30}, "structure": {"cell": {"a": 7.563, "b": 4.252, "c": 6.853, "beta": 90.43}, "sites": [["Bi", "1a", 0, 0, 0], ["Bi", "1b", 0.4404, 0.5, 0.0349], ["Te", "1a", 0.2915, 0, 0.3008], ["S", "1b", 0.1492, 0.5, 0.8062], ["I", "1a", 0.628, 0, 0.7397], ["I", "1b", 0.8126, 0.5, 0.2885]], "relaxed_in": "r²SCAN+rVV10", "before_relaxation": {"source": "a calculated one from the Open Quantum Materials Database", "space_group": "Pm", "cell": {"a": 7.594, "b": 4.314, "c": 7.671, "beta": 93.5}, "sites": [["Bi", "1a", 0, 0, 0], ["Bi", "1b", 0.4473, 0.5, 0.0128], ["Te", "1a", 0.3186, 0, 0.2561], ["S", "1b", 0.1355, 0.5, 0.824], ["I", "1a", 0.6213, 0, 0.7451], ["I", "1b", 0.8276, 0.5, 0.2594]]}}, "notes_on_the_results": {"notes": ["DFT reaches this structure both by itself and after a learned potential has taken the relaxation's first steps. No distortion of lower symmetry was looked for, except any that an order of spins or orbitals brings, so the crystal may be unstable against one.", "Through its 1 Te, 2 S and 3 I, Bi1 shares edges with 6 Bi. Through its 2 Te, 1 S and 3 I, Bi2 shares edges with 6 Bi.", "The strongest bonds, judged by their lengths, form layers, and the shortest contact between those is Te–I at 3.93 Å.", "The formation energy is relative to rhombohedral Bi, trigonal Te, orthorhombic S₈ and solid I₂.", "No moments survive from a start with parallel spins.", "The band gap is indirect, from a point near k = (0.42, 0.08, −0.05) to the zone-boundary point k = (0, 0, 0.5). The least direct gap lies at the zone-boundary point k = (0, 0, 0.5). Here k is in the reciprocal axes of the conventional cell."]}, "run_times": {"relaxation_and_ground_state": ["The learned potential PET-MAD, first guess at the structure, which DFT may not use (6 atoms): 13 s on 4 vCPUs (AMD EPYC).", "r²SCAN+rVV10 single point, 3 runs (6 atoms): from 9 s (32 k-points) to 30 s (48 k-points, spin-polarised) on 4 vCPUs (Intel Xeon), summing to 56 s.", "r²SCAN+rVV10 relaxation, 4 runs (6 atoms): from 14 s (24 k-points, 8 steps) to 23 s (32 k-points, 4 steps) on 4 vCPUs (Intel Xeon), summing to 74 s.", "r²SCAN+rVV10 relaxation (6 atoms, 168 k-points, 5 steps): 20 s on 16 vCPUs (Intel Xeon).", "r²SCAN+rVV10 single point with band energies, 3 runs (6 atoms, 48 k-points): from 13 s (bands at 15 k-points) to 32 s (bands at 94 k-points) on 4 vCPUs (Intel Xeon), summing to 70 s.", "r²SCAN+rVV10+SOC single point with band energies, 2 runs (6 atoms, 32 k-points): 10 s (bands at 13 k-points) and 11 s (with a search for the band edges over many further k-points) on 16 vCPUs (Intel Xeon).", "Together these used 25 vCPU-minutes."]}}